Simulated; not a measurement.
{"property": "binding of a point defect to a dislocation", "host": "BP", "host_structure": "zinc-blende", "dislocation": "30° Shockley partial", "burgers_vector": "1/6⟨112⟩, 1.85 Å long", "line": "⟨110⟩", "glide_plane": "{111}", "core": "B core", "form": "glide set, with its core atoms paired along the line", "defect": "Bi in place of P", "series": ["Substitutes for P, and its vacancy, at the 30° Shockley partial (B core) in BP, by defect", "Bi in place of P at the dislocations of BP, by dislocation"], "definition": "The defect's energy in the perfect crystal less that at its best place found at the core, each over the same cell without it, so that a positive value means attraction. The defect is defined by the atoms added and removed, and may take any shape. The main value has the Fermi level at the middle of each method's own gap, and on each side the charge that HSE06 makes stable there, among those found. The cores' own bands keep their filling.", "cell": "A periodic cell of 576 atoms, 12.8 Å long along the line, has two straight dislocations of opposite sign, joined by a ribbon of intrinsic stacking fault. Each lies 15 Å from the nearest other, and the cell was strained to cancel its mean stress, except along the line. The two cores are chemically unlike, and can carry opposite charges, which shifts each one's electrostatic potential. One dislocation takes the defect.", "method": "Plane-wave PAW DFT in our DFT code, at 0 K, with no vibrations or spin–orbit coupling. Every run has a cutoff of 330 eV (the middle of its fade, and below the program's default for many elements) and Gaussian smearing of 0.01 eV. r²SCAN relaxed the structures, at its own lattice. The values in HSE06 and a dielectric-dependent r²SCAN hybrid (11.4% exact exchange, which is 1/ε∞ in r²SCAN) are single points on those. Each supercell's energy follows our DFT code's search for lower electronic states, magnetic ones included. The reference is a perfect supercell of 576 atoms with the same length along the line. Forces are under 0.02 eV/Å, at the k-point (¼, ¼, ¼). Charged cells have Kumagai and Oba's correction, with r²SCAN's static permittivity (a mean of 8.8), and the two cells are aligned by the potential at the atoms farthest from the cores. A charge counts only where our own test finds its carriers bound to the defect, and not spread through the cell or along a core. A carrier that only a hybrid's own relaxation would trap is missed.", "search": "At the core the learned potential PET-MAD made 68 relaxations, from unlike sites and from random leaps. At each charge of the main search another learned potential relaxed 47 starts. DFT relaxed 16 structures: the lowest of those and some sites picked for their strain or bonding, and at other charges its own lowest and some with a bond opened. The perfect crystal was searched likewise, with 3 in DFT.", "known_errors": "This kind of calculation missed its small check against measurements. In Si, r²SCAN binds neutral O 44% and neutral B 90% more strongly than measured, and neutral Au 53% more weakly, though measurements average over sites. A weaker check of sites, mostly against images of nitride alloys, passed with 9 of 10: in eight cases in GaN, AlN and diamond (four from one experiment) r²SCAN puts the solute on the observed side of the core, as its size alone would, and in GaN it picks the dislocation that gathers more Al, but not the one that gathers more Mg. Binding energies in other hosts, and the charge levels, are unchecked. In 15 repeats, a cell with 1.8 times the atoms changed r²SCAN's binding by 0.025 eV (3%) on average, and by up to 0.08 eV (20%) for a charged dopant in GaAs. In 5, a longer line changed it by 0.016 eV (1%) on average. In 29 random cases, two searches from different seeds, one twice as wide and neither with exchanges of atoms, gave main values within 0.05 eV in 25. For a vacancy and an interstitial in SiC they differed by 0.6 and 0.7 eV (19 and 66%). In 6 cases the energy at some charge differed by over 0.1 eV, so the other charges and the levels are less sure. On 67 bindings in 14 semiconductors, r²SCAN in VASP differed by 0.024 eV (2%) on average, and at most by 0.18 eV (43%), for Cu in InP. That leaves out five in which VASP ended in another spin state, and those in which it gave no value. In 58 tests of r²SCAN, PBEsol and RPBE on small cells, these settings gave forces within 0.5% of those at 600 eV with the default cores.", "charge": {"at_the_core": 0, "in_the_perfect_crystal": 0}, "binding_energy_eV": {"r²SCAN": 0.91, "HSE06": 0.9, "dielectric-dependent r²SCAN hybrid": 0.91}, "agreement": "All find attraction. They span 0.01 eV, or 1% of their mean size.", "by_charge": {"+2": {"r²SCAN at the core": "leaves holes in a band", "r²SCAN in the perfect crystal": "leaves holes in a band"}, "0": {"r²SCAN at the core": "4 B at 2.21–2.30 Å, 0.0 μB", "r²SCAN in the perfect crystal": "4 B at 2.22 Å, 0.0 μB", "binding_eV": {"r²SCAN": 0.91, "HSE06": 0.9}}, "−2": {"r²SCAN at the core": "changes the other dislocation's bonds, probably by passing carriers to it", "r²SCAN in the perfect crystal": "leaves electrons in a band"}}, "charge_levels": {"about": "Transitions between the charges that count, in eV above the perfect crystal's valence edge, so with no shallow, hydrogen-like ones. HSE06 has only the charges that r²SCAN makes stable, or nearly so, in or near its gap, at the core or in the crystal. The core's are given only within the window in which the clean core stays neutral, as judged by the clean array's bands and by opening a bond to trap two carriers.", "r²SCAN": {"crystal's_gap": 1.42, "in_the_perfect_crystal": "none found", "window": [0.15, 1.15], "at_the_core": "none found", "binding_eV_with_the_Fermi_level_at_the_window's_ends": [0.91, 0.91]}, "HSE06": {"crystal's_gap": 1.96, "in_the_perfect_crystal": "none found", "window": [0.16, 1.69], "at_the_core": "none found", "binding_eV_with_the_Fermi_level_at_the_window's_ends": [0.9, 0.9]}}, "by_place": {"about": "r²SCAN's binding at each unlike place that it relaxed, with the charge 0 there and in the perfect crystal.", "columns": ["x from the core's middle (Å)", "y", "the clean site's volume (% over the crystal's)", "nearest atoms", "binding (eV)"], "rows": [[-0.4, -2.7, 7.2, "4 B at 2.21–2.30 Å", 0.91], [1.6, -0.2, 11.2, "4 B at 2.25–2.30 Å", 0.9], [-0.3, -2.8, 5.3, "4 B at 2.20–2.30 Å", 0.84], [6.6, 7.7, 0.0, "4 B at 2.22 Å", 0.0, "between the dislocations"], [-1.6, -0.2, -0.5, "4 B at 2.18–2.25 Å", -0.2], [-0.8, 5.1, -3.7, "4 B at 2.16–2.21 Å", -0.64]]}, "structures_in_r²SCAN": {"about": "Of the main states. Atoms are given in Å from the guest, with z along the line, and at the core y normal to {111}. The crystal's nearest neighbours are 1.96 Å apart. A Löwdin charge depends on its basis, and suits only a comparison of the two places.", "clean_core": {"period_ang": 6.42, "in_6.42_ang_of_line": {"rings_of_3_4_5_or_7_atoms": {"5": 3}, "atoms_without_their_four_usual_neighbours": {"B bonded to 1 B and 3 P": 2}}, "shortest_and_longest_bonds_ang": {"B–P": [1.9, 2.07], "B–B": [1.89, 1.89]}, "least_and_greatest_bond_angle_deg": [88, 128]}, "at_the_core": {"ang_from_the_core's_middle": 2.8, "side": "away from the extra half-plane (stretched)", "clean_site's_Voronoi_volume_percent_over_the_crystal's": 7.2, "clean_site's_neighbours": {"B": 4}, "electron's_potential_energy_at_the_clean_site_over_the_far_atoms'_eV": 0.1, "nearest_atoms": "4 B at 2.21–2.30 Å", "ang_off_its_site": 0.08, "host_atoms_that_moved_over_0.3_bonds": 0, "Lowdin_charge_e": 0.83, "moment_added_to_the_cell_muB": 0.0, "atoms": ["Bi 0.00 0.00 0.00", "B -1.15 0.67 1.76", "B -0.03 -2.28 0.12", "B 2.15 0.65 0.43", "B -1.16 0.68 -1.87", "P 2.90 -0.10 -1.22", "P -1.27 2.58 1.37", "P -0.03 -0.04 -3.21", "P 0.92 -2.78 -1.46", "P -0.03 -0.04 3.30", "P -2.92 -0.10 1.55", "P -1.92 -2.77 0.03", "P -2.94 -0.09 -1.73", "P 2.11 2.58 0.78", "P 0.92 -2.78 1.78", "B 1.92 0.57 -2.83", "P -1.18 2.60 -2.04"]}, "in_the_perfect_crystal": {"nearest_atoms": "4 B at 2.22 Å", "ang_off_its_site": 0.0, "host_atoms_that_moved_over_0.3_bonds": 0, "Lowdin_charge_e": 0.88, "moment_added_to_the_cell_muB": 0.0, "relaxation_volume_from_the_cell's_pressure_ang3": 13.9, "atoms": ["Bi 0.00 0.00 0.00", "B -1.05 0.74 1.81", "B -1.05 0.74 -1.81", "B 2.10 0.74 0.00", "B 0.00 -2.22 0.00", "P -0.01 0.01 -3.26", "P -0.01 0.01 3.26", "P 2.84 0.01 -1.62", "P 2.84 0.01 1.62", "P 0.94 -2.68 -1.62", "P 0.94 -2.68 1.62", "P 1.90 2.66 0.00", "P -1.88 -2.68 0.00", "P -0.95 2.66 -1.64", "P -0.95 2.66 1.64", "P -2.83 0.01 -1.64", "P -2.83 0.01 1.64"]}}, "run_times": ["r²SCAN relaxation of the host alone in the dipole's cell, with a search for lower electronic states, in our DFT code (576 atoms): 23 s on one H100.", "a search of a defect's sites and shapes, with the learned potential PET-MAD, 2 runs (576 atoms): 255 to 379 s each on 16 vCPUs (AMD EPYC 9755).", "r²SCAN relaxation of the defect in the dipole's cell, with a search for lower electronic states, in our DFT code, 16 runs (576 atoms): 19 to 31 s each on one H100.", "relaxations with a learned potential, and not DFT, 6 runs (576 atoms): 3 to 8 s each on one shared H100.", "HSE06 single point of the defect in the dipole's cell, with a search for lower electronic states, in our DFT code (576 atoms): 34 s on one H100.", "HSE06 single point of the host alone in the dipole's cell, with a search for lower electronic states, in our DFT code (576 atoms): 33 s on one H100.", "r²SCAN relaxation of carriers that the clean core traps, in the dipole's cell, with a search for lower electronic states, in our DFT code, 2 runs (576 atoms): 23 to 29 s each on one H100.", "dielectric-dependent r²SCAN hybrid single point of the defect in the dipole's cell, with a search for lower electronic states, in our DFT code (576 atoms): 41 s on one H100.", "dielectric-dependent r²SCAN hybrid single point of the host alone in the dipole's cell, with a search for lower electronic states, in our DFT code (576 atoms): 44 s on one H100.", "r²SCAN relaxation of the host alone in the perfect supercell, with a search for lower electronic states, in our DFT code (576 atoms): 20 s on one H100.", "r²SCAN relaxation of the defect in the perfect supercell, with a search for lower electronic states, in our DFT code, 3 runs (576 atoms): 19 to 22 s each on one H100.", "HSE06 single point of the defect in the perfect supercell, with a search for lower electronic states, in our DFT code (576 atoms): 34 s on one H100.", "HSE06 single point of the host alone in the perfect supercell, with a search for lower electronic states, in our DFT code (576 atoms): 32 s on one H100.", "dielectric-dependent r²SCAN hybrid single point of the defect in the perfect supercell, with a search for lower electronic states, in our DFT code (576 atoms): 41 s on one H100.", "dielectric-dependent r²SCAN hybrid single point of the host alone in the perfect supercell, with a search for lower electronic states, in our DFT code (576 atoms): 41 s on one H100."]}